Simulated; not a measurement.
{"material": "amorphous Si₅₃Zn₁₈B₁₆Al₁₃ oxide", "nominal_atomic_percent": {"Al": 4.86, "B": 5.98, "O": 62.62, "Si": 19.81, "Zn": 6.73}, "how_its_cells_were_made": "The learned potential PET-MAD-S 1.6 cooled 6 melts of about 99 atoms (starting temperature 3800 to 4400 K) at 110 to 120 K/ps, with its pressure corrected to DFT's, to 45% of their starting temperature, and then to 300 K in a few ps. VASP, in r²SCAN+rVV10 without spin, then relaxed each glass's atoms and volume at 0 K. Springs kept the hot anions from pairing. So fast a quench leaves more disorder than a real glass has, and the composition may really crystallise or unmix.", "cell": "Number 1 of 6. One cell's values scatter about the glass's.", "atoms_in_the_cell": {"Al": 4, "B": 6, "O": 62, "Si": 20, "Zn": 7}, "structure": {"method": "A learned potential's quench, last relaxed in r²SCAN+rVV10 by our DFT code.", "cubic_cell_side_angstrom": 11.09, "positions_angstrom": {"Al": [[0.32, 0.88, 3.99], [0.36, 4.38, 3.87], [8.5, 5.57, 7.23], [1.04, 8.22, 9.12]], "B": [[3.16, 4.85, 3.24], [9.62, 8.22, 2.84], [5.23, 8.56, 11.01], [5.25, 10.37, 3.45], [6.09, 1.62, 10.79], [7.59, 9.75, 3.44]], "O": [[6.55, 8.91, 11.08], [2.62, 11.01, 0.62], [1.87, 0.92, 2.81], [10.39, 0.2, 8.03], [1.05, 10.82, 5.1], [10.98, 10.91, 0.25], [8.0, 10.75, 4.24], [0.77, 2.65, 3.76], [9.3, 3.08, 0.42], [8.91, 9.66, 6.87], [3.97, 5.74, 2.58], [10.9, 2.13, 9.7], [2.49, 3.49, 9.51], [9.6, 5.76, 8.53], [4.42, 9.05, 10.01], [7.13, 6.66, 7.43], [8.33, 10.11, 9.44], [3.09, 3.93, 6.94], [3.25, 2.71, 1.66], [4.29, 10.8, 2.6], [0.51, 5.64, 5.05], [1.57, 0.18, 9.4], [7.37, 4.17, 4.55], [7.51, 1.75, 5.71], [7.62, 4.33, 1.95], [8.4, 2.15, 3.28], [0.06, 4.6, 10.45], [1.04, 6.49, 9.26], [10.25, 8.82, 1.74], [4.68, 7.35, 8.12], [2.17, 6.64, 0.91], [2.01, 9.37, 2.67], [3.5, 8.5, 5.3], [4.72, 7.72, 0.9], [6.92, 2.21, 0.6], [0.64, 4.37, 7.85], [7.26, 4.51, 10.41], [6.34, 9.73, 2.91], [5.98, 8.21, 5.9], [8.43, 10.56, 0.92], [6.29, 0.3, 10.5], [8.41, 8.64, 3.31], [5.42, 3.21, 6.05], [2.41, 8.73, 8.25], [5.15, 10.53, 4.81], [1.36, 8.91, 10.73], [9.19, 6.59, 5.85], [7.83, 4.0, 7.07], [5.08, 2.34, 10.2], [4.92, 5.73, 6.11], [10.0, 1.09, 5.14], [0.73, 2.69, 1.07], [10.3, 7.21, 3.42], [4.61, 9.85, 7.38], [3.57, 4.26, 4.4], [4.05, 5.36, 10.98], [0.16, 8.29, 5.57], [1.38, 1.95, 7.57], [9.8, 4.41, 3.39], [10.34, 0.15, 2.75], [1.86, 4.5, 2.78], [10.54, 8.79, 8.77]], "Si": [[7.41, 10.25, 10.77], [9.51, 9.92, 8.37], [7.04, 3.29, 5.88], [2.72, 10.75, 2.24], [4.71, 9.35, 5.82], [3.77, 6.42, 1.11], [10.61, 6.9, 5.04], [10.79, 3.08, 10.99], [7.77, 3.6, 0.52], [3.98, 8.8, 8.47], [4.24, 4.28, 5.86], [8.5, 1.17, 4.57], [11.04, 5.32, 8.95], [1.79, 2.62, 2.34], [0.49, 1.12, 8.63], [1.96, 3.42, 7.96], [1.37, 10.52, 10.8], [9.97, 10.48, 1.43], [5.63, 6.91, 6.91], [8.34, 3.79, 3.29]], "Zn": [[1.82, 9.11, 4.83], [2.12, 5.26, 10.49], [1.14, 8.12, 1.48], [5.44, 4.29, 10.35], [10.52, 10.27, 5.89], [8.0, 8.16, 6.24], [3.31, 2.38, 10.92]]}}, "density": {"method": "The volume that VASP's r²SCAN+rVV10 gave after the learned potential's quench.", "known_error": "It was 4% from the measured density (root mean square) in 45 oxide glasses and dense films.", "g_per_cm3": 2.66}, "thermal_conductivity": {"method": "Calculated by the harmonic theory of Allen and Feldman, in r²SCAN+rVV10 without spin, by our plane-wave PAW DFT code. That relaxed the cell's atoms again at its volume, to 0.003 eV/Å, and found its force constants by perturbation theory, at 500 eV and Γ. They were interpolated to 4×4×4 wavevectors, with the long-ranged forces of the Born charges. A mode's diffusivity sums its couplings to the others by the heat flux, and we gave that sum's delta function a Gaussian's standard deviation of 1.5 meV, which is four spacings of the lower half of the modes. The modes have Bose–Einstein statistics, and the structure is frozen at every temperature. Anharmonicity, the long free paths of sound waves, any electrons' heat and a film's interfaces are left out.", "known_error": "It usually reads low, and it failed its check on films. For about 55 bulk oxide glasses at room temperature, it gave a median 0.8 of the measured value, and 0.65 to 1.1 for eight in ten. About a quarter of those were measured as diffusivities, which we multiplied by our own heat capacities. For 19 oxide and nitride films the median was 0.8 too, but that range was 0.5 to 1.6, and it predicted the changes between one laboratory's films no better than assuming none. In–Zn and In–Ga–Zn oxides read 0.45 to 0.75, and no oxide of Hf or Zr could be checked. Other temperatures are nearly unchecked, and the cold values can be much lower still, as Si₃N₄'s was at 100 K.", "at_300_k_w_per_m_k": 0.729, "along_x_y_and_z_at_300_k_w_per_m_k": [0.836, 0.701, 0.65], "by_temperature_w_per_m_k": {"100 K": 0.378, "150 K": 0.512, "200 K": 0.607, "250 K": 0.676, "300 K": 0.729, "400 K": 0.803, "500 K": 0.849, "600 K": 0.88}}, "dielectric_response": {"method": "Perturbation theory in r²SCAN+rVV10 by our DFT code, on a shifted 2×2×2 mesh, with the ions' part from the harmonic modes at Γ. One soft mode can dominate that part in a cell.", "known_error": "These weren't themselves checked against measurements. In 356 oxide cells both constants were a median 2% above those of a method in VASP, whose static constant erred by about 25% against measured oxides. That one was 1.6 to 1.8 times too high for five of nine films with much La or Zr, and only 0.4 to 0.6 of the four highest measured constants, those of Nb₂O₅, SrTa₂O₆, LaLuO₃ and a bismuth borate.", "electronic_dielectric_constant": 2.37, "static_dielectric_constant": 5.5, "mean_born_charges_e": {"Al": 2.7, "B": 2.29, "O": -1.64, "Si": 3.18, "Zn": 1.96}}, "run_times": ["r²SCAN+rVV10 relaxation, perturbation theory with a field and Allen–Feldman sums in our DFT code (99 atoms): 430 s on 16 vCPUs (AMD EPYC)."]}